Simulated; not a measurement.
{"formula": "ScVO4", "space_group": "Cmcm", "property": "electronic permittivity and Born charges", "method": {"name": "HSE06 perturbation theory, with the ions held, on the structure from r²SCAN", "program": "dft", "known_error": "In our tests of HSE06 on 19 crystals without moments, the electronic permittivity was typically 2% from the measured one, and at worst 35% too low."}, "notes": ["The indices and the reflectance, at normal incidence, hold well below the gap and above the vibrations, and the polarisability is by Clausius and Mossotti's relation. A single permittivity is a mean over directions, and the single index and the reflectance follow from the mean electronic permittivity. The principal indices are listed lowest first, and the birefringence is their spread.", "Tensors have x along a and y in the plane of a and b, and a Born tensor is that of the atom at its site's listed position, with a row for each direction of the field. An element's sites are numbered in the structure's order.", "The structure's stability wasn't tested in HSE06.", "The remaining notes are on the crystal's structure and ground state.", "In our tests on thirteen oxides of pentavalent V, the gap in r²SCAN was from 13% narrower than the measured one to 30% wider, and more often wider."], "structure": {"cell": {"a": 5.682, "b": 8.43, "c": 6.518}, "sites": [["Sc", "4a", 0, 0, 0], ["V", "4c", 0, 0.3599, 0.25], ["O", "8f", 0, 0.2449, 0.0433], ["O", "8g", 0.24, 0.9752, 0.25]], "relaxed_in": "r²SCAN", "starting_structure": "a calculated one from the Open Quantum Materials Database"}, "values": {"electronic_permittivity": 3.81, "refractive_index": 1.95, "principal_refractive_indices": [1.925, 1.955, 1.974], "birefringence": 0.049, "reflectance_below_the_gap": 0.104, "electronic_polarisability_Å3_per_formula_unit": 9.01, "electronic_permittivity_tensor": [[3.9, 0, 0], [0, 3.82, 0], [0, 0, 3.71]], "born_charges_e": [{"site": "Sc", "mean": 4.43, "tensor": [[4.36, 0, 0], [0, 4.66, -1.32], [0, 1.19, 4.28]]}, {"site": "V", "mean": 4.1, "tensor": [[4.49, 0, 0], [0, 4.02, 0], [0, 0, 3.8]]}, {"site": "O1", "mean": -1.86, "tensor": [[-0.79, 0, 0], [0, -2.61, -1.13], [0, -1.65, -2.16]]}, {"site": "O2", "mean": -2.41, "tensor": [[-3.63, 1.31, 0], [1.53, -1.73, 0], [0, 0, -1.87]]}]}, "ground_state": {"method": "r²SCAN", "program": "dft", "energy_above_hull_meV_per_atom": 13, "magnetic_order": "none"}, "notes_on_the_results": {"notes": ["The remaining notes are on the crystal's structure and ground state.", "The crystal lies 13 meV per atom above another structure of this formula, a measured one (COD 4501809) in space group I4_1/amd."]}, "run_times": {"this_property": ["HSE06 single point (12 atoms, 16 k-points): 13 s on 16 vCPUs (AMD EPYC).", "HSE06 DFPT permittivity and Born charges with their ground state (12 atoms, 16 k-points): 2.9 min on 16 vCPUs (AMD EPYC).", "Together these used 50 vCPU-minutes."]}}